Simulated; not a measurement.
{"formula": "Cr2NiIr2", "space_group": "C2/m", "property": "Bader charges", "method": {"name": "r²SCAN, with Bader's analysis of the density", "program": "our DFT code", "known_error": "In our tests on over 100 crystals, our DFT code's and VASP's mean charges of an element differed by 0.01 e in the median, and by about 0.3 e at most, in perchlorates, where our DFT code's match a calculation with all the electrons."}, "notes": ["A Bader charge is not an oxidation state: in a salt it's usually smaller, and in an alloy it also counts how the atoms share the space.", "Our own script averages the atoms' charges, and gives any maximum of the density on a bond between two like atoms of a non-metal or metalloid to those atoms.", "Electrons between the atoms, as in an electride, count as an atom's unless the density has a maximum there.", "The values leave out spin–orbit coupling.", "The remaining notes are on the crystal's structure and ground state.", "r²SCAN puts the magnetic metals Cr, Fe and Co too low in energy beside many of their compounds, so one that has been made can seem unstable, most of all where that element is among its competing phases.", "r²SCAN can give a metal moments that are too large, or that the real one lacks, and can choose the wrong order."], "structure": {"cell": {"a": 8.244, "b": 3.72, "c": 5.898, "beta": 134.22}, "sites": [["Cr", "4i", 0.4074, 0, 0.6139], ["Ni", "2a", 0, 0, 0], ["Ir", "4i", 0.2039, 0, 0.7974]], "relaxed_in": "r²SCAN", "starting_structure": "a calculated one from the Alexandria database"}, "values": {"mean_charges_e": {"Cr": 0.9, "Ni": -0.06, "Ir": -0.87}, "mean_basin_volumes_Å3": {"Cr": 9.6, "Ni": 11.0, "Ir": 17.3}}, "ground_state": {"method": "r²SCAN", "program": "our DFT code", "energy_above_hull_meV_per_atom": 107, "magnetic_order": "antiferromagnetic"}, "run_times": {"this_property": ["Our DFT code, r²SCAN single point with Bader charges (5 atoms, 1,568 k-points, spin-polarised): 79 s on 16 vCPUs (AMD EPYC)."]}}